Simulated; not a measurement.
{"formula": "W2C", "space_group": "P-31m", "property": "dilute substitutional solute", "of": {"solute": "As"}, "method": {"name": "r²SCAN supercell, relaxed in a fixed cell and corrected for its strain", "program": "dft", "known_error": "In pure non-magnetic metals, plain r²SCAN missed 22 measured heats of solution by 0.13 eV on average and up to 0.5, 32 changes of volume by 0.6 Å³ and up to 3.8, with transition metals' the worst, and 18 bindings with a vacancy by 0.07 eV and up to 0.2, and all three heats at saturation were 0.3 to 0.7 eV too high; no compound was checked."}, "notes": ["One atom of As took the place of one of W or C in a supercell of 72 atoms that repeats every 9.5 Å, and the atoms were relaxed in the fixed cell. Each of three unlike sites was calculated.", "An element's sites are numbered in the order in which the structure lists them.", "The values leave out spin–orbit coupling."], "caution": "Some of these results are doubtful; see the notes after them.", "structure": {"cell": {"a": 5.226, "c": 4.744}, "sites": [["W", "6k", 0.3321, 0, 0.2476], ["C", "1a", 0, 0, 0], ["C", "2d", "1/3", "2/3", 0.5]], "relaxed_in": "r²SCAN", "starting_structure": "a calculated one from the Open Quantum Materials Database"}, "values": {"replaces": "W", "heat_of_solution_from_its_element_eV": 3.42, "chemical_potential_of_the_replaced_atom_for_that_heat_from_its_element_eV": 0.0, "heat_of_solution_at_saturation_eV": 3.59, "change_of_volume_Å3_per_solute_atom": 4.1}, "ground_state": {"method": "r²SCAN", "program": "dft", "energy_above_hull_meV_per_atom": 127, "magnetic_order": "none"}, "notes_on_the_results": {"notes": ["Its heat of solution on W is 3.42 eV, counted from black As (space group Cmce, not its usual form). By these energies the host lies above a mixture of other phases, and so can't grow in equilibrium. The conditions that those would set stand in for its growth, with a chemical potential, counted from the element at 0 K, of 0.00 eV for W. The heat would be 3.87 eV on C1 and 4.25 eV on C2. At saturation the heat on W is 3.59 eV, with chemical potentials, counted from the elements at 0 K, of −0.16 eV for As and 0.00 eV for W, in equilibrium with elemental W and solid W₂As₃ from the Materials Project. The higher the heat at saturation, the less dissolves. The host lies 127 meV per atom above its competing phases of other formulas, and is taken as level with them for the chemical potentials, which is a convention: setting them by the host and some of those phases could move a heat by many times that much.", "With the As on W, relaxing moves the nearest atoms: 3 C by 0.07 Å outwards on average. The As ends 0.58 Å off the site, and as nearest neighbours has 3 C at 2.29 to 2.38 Å and 3 W at 2.52 to 2.69 Å. By the cell's stress and the host's bulk modulus, each atom of As would swell the crystal by 4.1 Å³, or 33% of a mean atom's volume. For the fixed cell's strain, 0.01 eV has been taken off its energy there. This state has no moments, and no run started with one on the solute.", "On C1 the As would change the volume by +13.8 Å³, ends 0.84 Å off the site, and has 6 W at 2.30 to 2.63 Å. On C2 it would change the volume by +15.5 Å³, ends 0.54 Å off the site, and has 6 W at 2.36 to 2.58 Å.", "No site between the atoms was calculated. Each cell was relaxed again after the As had been pushed 0.3 Å off its place, so that no symmetry could hold it. That lowered the cell's energy by 0.87 eV for the lone As on C1 and 0.10 eV for the lone As on C2, and the results above are for those forms. A lower form may still have been missed. Zero-point motion and the entropy of vibrations are left out.", "The remaining notes are on the crystal's structure and ground state.", "Another structure of this formula, one from the Materials Project in space group Pbcn, lies 16 meV per atom below the crystal."]}, "run_times": {"this_property": ["Choice of a supercell: 2 s on 16 vCPUs (AMD EPYC).", "r²SCAN single point (9 atoms, 1,536 k-points): 30 s on 4 vCPUs (AMD EPYC).", "r²SCAN single point (9 atoms, 1,536 k-points): 3 s on one H100 GPU.", "r²SCAN single point, 11 runs: from 7 s (9 atoms, 1,536 k-points) to 8.2 min (72 atoms, 192 k-points) on 16 vCPUs (AMD EPYC), summing to 37 min.", "r²SCAN relaxation in a fixed cell, 11 runs (72 atoms, 3×3×3 k-mesh): from 59 s (4 steps) to 4.6 min (10 steps) on 16 vCPUs (AMD EPYC), summing to 26 min.", "Together these used 17 vCPU-hours and 3 s of an H100.", "Its runs, timed or not, include those on the perfect crystal, but not any shared ones behind its elements' energies and its competing phases."]}}